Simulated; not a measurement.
{"formula": "Hg2As3Br", "space_group": "C2/c", "property": "point defect", "of": {"defect": "Cl on Br's site"}, "method": {"name": "HSE06 supercell at one k-point, with the atoms held where r²SCAN+rVV10 left them after a search in PBEsol, and corrected for its size", "program": "VASP 6.6.1, with our DFT code for the band gap and the permittivities, and pydefect 0.10.1 for the correction"}, "notes": ["Charges from +2 to −2 were calculated, in a supercell of 48 atoms whose images lie 10.6 Å apart. There, at one mean-value k-point, away from Γ, VASP relaxed 15 defect structures with PBEsol, and then, with r²SCAN+rVV10, the best at each charge that the defect held. A relaxation stops, often at its first step in the second functional, once it is predicted to gain under 4 meV more in the first or 8 meV in the second, and that gain is counted. One that runs out of steps may have up to 50 meV left. The size correction (after Kumagai and Oba) uses a static permittivity of 18 to 21 by axis.", "VASP then ran HSE06 on one of the defect's structures and on the perfect cell, with the atoms held. Those are the states that were stable in r²SCAN or might become so, and the hybrid hasn't tested any other charge. The valence-band top is the perfect cell's highest level, moved by r²SCAN's step from its k-point to the true top, and the gap of 1.5 eV is HSE06's by our DFT code. These values leave out spin–orbit coupling, which hardly changes the ground state's gap.", "An electron that might trap itself beside it wasn't sought. Only the nearest neighbours are listed, so longer bonds may be left out.", "The remaining notes are on the crystal's structure and ground state.", "Without spin–orbit coupling, a narrow gap in r²SCAN+rVV10 of a compound of Sb, Te, Hg or Tl can be too wide as well as too narrow."], "caution": "The crystal's structure or ground state is in some doubt; see the notes after the results.", "values": {"host_band_gap_eV": 1.46, "stable_charges": [0], "transition_levels": []}, "structure": {"cell": {"a": 8.121, "b": 9.32, "c": 8.171, "beta": 99.25}, "sites": [["Hg", "8f", 0.2213, 0.1321, 0.1538], ["As", "4e", 0, 0.295, 0.25], ["As", "8f", 0.1292, 0.4387, 0.4855], ["Br", "4e", 0, 0.8653, 0.25]], "relaxed_in": "r²SCAN+rVV10", "starting_structure": "a calculated one from the Materials Project"}, "ground_state": {"method": "r²SCAN+rVV10", "program": "our DFT code", "energy_above_hull_meV_per_atom": 0, "magnetic_order": "none"}, "notes_on_the_results": {"notes": ["The defect is neutral at every Fermi level, with no level found in the gap. No positive state was found to be stable in the gap. No negative state was found to be stable in the gap.", "Counting from the valence-band top, the study from r²SCAN+rVV10's energies, in the same gap, has no level in the gap.", "At a charge of 0, it has 6 Hg at 3.05 to 3.54 Å and 2 As at 3.73 to 3.82 Å, where Br had 6 Hg at 3.15 to 3.49 Å and 2 As at 3.81 Å.", "The remaining notes are on the crystal's structure and ground state.", "Learned potentials relaxed some other structures of this formula and put them higher, and DFT didn't calculate them, so one may still be lower."], "on_the_method": {"known_error": "This sort of defect wasn't checked systematically, but donors' levels deeper than 0.1 eV were 0.3 eV from measured ones on average, and anion vacancies' 0.5 eV."}}, "run_times": {"this_property": ["Our DFT code, r²SCAN single point, 2 runs (12 atoms): 11 s (32 k-points) and 27 s (147 k-points) on 4 vCPUs (AMD EPYC).", "Our DFT code, r²SCAN single point with band energies, 3 runs (12 atoms, 32 k-points): from 8 s (bands at 55 k-points) to 11 s (bands at 72 k-points) on 16 vCPUs (AMD EPYC), summing to 28 s.", "Our DFT code, HSE06 single point with band energies (12 atoms, 63 k-points, bands at 8 k-points): 3.6 min on 16 vCPUs (AMD EPYC).", "Our DFT code, r²SCAN single point with band energies (12 atoms, 75 k-points, bands at 4 k-points): 18 s on 4 vCPUs (Intel Xeon).", "Our DFT code, r²SCAN DFPT Γ-point phonons, permittivity and Born charges with their ground state (12 atoms, 75 k-points, further k-points of its own for the field's response): 3.1 min on 16 vCPUs (Intel Xeon).", "pydefect, finite-size charge corrections, 12 runs: 1 to 2 s each on 4 vCPUs (AMD EPYC), summing to 20 s.", "Its runs, timed or not, include those on the perfect crystal, and the semilocal search for the defect's structures."]}}